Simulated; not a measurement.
{"formula": "Nd2Zn6Ge3", "space_group": "P-62m", "property": "surface energy and work function", "of": {"face": "(1 0 -1 0)", "termination": "Ge, with Nd at 0.31 Å beneath it as cut"}, "method": {"name": "r²SCAN on a slab", "program": "our DFT code", "known_error": "In our r²SCAN tests, work functions were 0.2 eV too low on average and up to 0.7 (37 faces of 16 crystals), and five elements' mean surface energies within 21% of measurement; compounds' are untested."}, "notes": ["The surface stress is rough: in our test on one face of a metal, it went from 0.8 to 1.9 N/m with the mesh and the thickness.", "The cut breaks 19.4 Nd–Zn (3.23 to 3.40 Å), 12.9 Nd–Ge (3.13 Å) and 6.5 Zn–Ge (2.51 Å) bonds per nm², for the two new faces together.", "The slab is bare and stoichiometric. A learned potential (PET-OMat) chose its cut and starting positions, from which r²SCAN relaxed it. A reconstruction may have been missed, and no other thickness was tried.", "The remaining notes are on the crystal's structure and ground state.", "Nd is calculated as trivalent, with its 4f electrons held in the core, so their moment and levels are left out. Its PAW file is pslibrary's, regenerated with an added f projector that was set by agreement with VASP."], "structure": {"cell": {"a": 7.597, "c": 4.081}, "sites": [["Nd", "2c", "1/3", "2/3", 0], ["Zn", "3f", 0.1884, 0, 0], ["Zn", "3g", 0.7108, 0, 0.5], ["Ge", "3g", 0.3802, 0, 0.5]], "relaxed_in": "r²SCAN", "starting_structure": "a measured one from the Crystallography Open Database", "slab": {"atoms": 22, "thickness_A": 13.2, "surface_cell": {"a": 4.08, "b": 7.6, "gamma": 90.0}}}, "values": {"surface_energy_J_per_m2": 1.15, "work_function_eV": 3.49, "tensile_surface_stress_averaged_over_directions_N_per_m": 0.0, "outer_atoms_move_out_from_slab_middle_A": {"Ge": 0.06}}, "ground_state": {"method": "r²SCAN", "program": "our DFT code", "energy_above_hull_meV_per_atom": 0, "magnetic_order_without_4f_moments": "none"}, "run_times": {"this_property": ["The learned potential PET-OMat, first guess at the structure, which DFT may not use (11 atoms): 7 s on 4 vCPUs (AMD EPYC).", "The learned potential PET-OMat, screening and relaxations of candidate slabs, 3 runs (at most 112 atoms): from 26 s (1 face) to 2.4 min (11 faces) on 16 vCPUs, summing to 3.6 min.", "Our DFT code, r²SCAN relaxation in a fixed cell (44 atoms, 25 k-points, cell with vacuum, 6 steps): 7 s on one H100 GPU.", "Our DFT code, r²SCAN relaxation in a fixed cell, 3 runs (cell with vacuum): from 34 s (33 atoms, 25 k-points, 5 steps) to 9.8 min (88 atoms, 15 k-points, 8 steps) on 16 vCPUs, summing to 11 min.", "Our DFT code, r²SCAN single point, 4 runs: from 43 s (11 atoms, 1,024 k-points) to 5.3 min (44 atoms, 49 k-points, cell with vacuum) on 4 vCPUs, summing to 9.5 min.", "Our DFT code, r²SCAN single point, 2 runs: 9 s (22 atoms, 672 k-points) and 14 s (88 atoms, 28 k-points, cell with vacuum) on one H100 GPU.", "Our DFT code, r²SCAN single point, 2 runs (cell with vacuum): 35 s (33 atoms, 64 k-points) and 79 s (22 atoms, 112 k-points) on 16 vCPUs (Intel Xeon).", "Together these used 5.0 vCPU-hours and 30 s of an H100.", "These runs were for 4 cuts of its faces together."]}}